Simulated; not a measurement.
{"formula": "Zr2V3Pt", "space_group": "P6_3/mmc", "property": "magnetic moments under pressure", "method": {"name": "r²SCAN, from cells of slightly less and more volume with the shape and atoms relaxed, at 0 K", "program": "dft", "known_error": "In our tests of r²SCAN on three strongly magnetic metals, the net moment's fall with pressure was within 12% of the measured one in two of them, but three times too small in YFe₂, and in 29 crystals whose d ln m/d ln V was 1 or more, another meta-GGA found no magnetic order in half, and typically differed by a factor of two in the rest."}, "notes": ["The values leave out spin–orbit coupling."], "caution": "The crystal's structure or ground state is in some doubt; see the notes after the results.", "structure": {"cell": {"a": 5.134, "c": 8.753}, "sites": [["Zr", "4f", "1/3", "2/3", 0.0596], ["V", "6h", 0.8274, 0.6548, 0.25], ["Pt", "2a", 0, 0, 0]], "relaxed_in": "r²SCAN", "starting_structure": "a guess, made by putting other elements into another crystal's structure, and relaxing or resizing it with learned potentials"}, "values": {"log_moment_slope_with_log_volume": 15.0, "hydrostatic_bulk_modulus_GPa": 155}, "ground_state": {"method": "r²SCAN", "program": "dft", "energy_above_hull_meV_per_atom": 0, "magnetic_order": "antiferromagnetic"}, "notes_on_the_results": {"notes": ["With 2% less and more volume (steps of 0.02 in ln V), and the shape and atoms relaxed, in the same magnetic order, the pressure changes by +3.29 and −2.91 GPa, which is a bulk modulus of 155 GPa. Each 1% of volume changes a by 0.40% and c by 0.20%.", "The integral of the spin density's size, which is 0.35 μB per atom, changes by −29.59% when squeezed and by +30.35% when stretched, so d ln m/d ln V is 14.98.", "The remaining notes are on the crystal's structure and ground state.", "DFT often gives a metal weak moments that the real one lacks, so this one's may not be real."]}, "run_times": {"this_property": ["r²SCAN relaxation in a fixed cell, 7 runs (24 atoms, 224 k-points, spin-polarised): from 1.8 min (2 steps) to 2.3 min (4 steps) on 16 vCPUs (AMD EPYC), summing to 14 min."]}}